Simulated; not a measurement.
{"formula": "La2SbO2", "space_group": "I4/mmm", "property": "electric field gradients and quadrupole couplings", "method": {"name": "r²SCAN", "program": "dft", "known_error": "In our tests on 74 crystals, 83 quadrupole couplings of various elements lay typically 10% from the measured ones, and within 25% four times in five, though small ones can be far off."}, "notes": ["The gradients are for atoms at rest. Vzz is the tensor's principal value of largest size. A coupling is the size of eQVzz/h, for the isotope's tabulated quadrupole moment Q (Stone, IAEA, INDC(NDS)-0833, 2021).", "Spin–orbit coupling is left out, which can move the gradients at and beside Sb. In our tests it moved some heavy elements' by next to nothing, and Bi's in Bi₂Se₃ by over half."], "caution": "Some of these results are doubtful; see the notes after them.", "structure": {"cell": {"a": 4.053, "c": 14.049}, "sites": [["La", "4e", 0, 0, 0.3373], ["Sb", "2a", 0, 0, 0], ["O", "4d", 0, 0.5, 0.25]], "relaxed_in": "r²SCAN", "starting_structure": "a calculated one, made by putting other elements into a structure from the Materials Project or the Crystallography Open Database and relaxing it with the learned potential PET-OMat"}, "values": {"sites": {"La": {"Vzz_1e21_V_per_m2": 5.0, "asymmetry": 0.0, "isotope": "139La", "quadrupole_coupling_size_MHz": 24.9, "highest_NQR_line_MHz": 5.34}, "Sb": {"Vzz_1e21_V_per_m2": -36.0, "asymmetry": 0.0, "Vzz_axis": "along c", "isotope": "121Sb", "quadrupole_coupling_size_MHz": 472, "highest_NQR_line_MHz": 142}, "O": {"Vzz_1e21_V_per_m2": 0.67, "asymmetry": 0.0, "isotope": "17O", "quadrupole_coupling_size_MHz": 0.416, "highest_NQR_line_MHz": 0.125}}}, "ground_state": {"method": "r²SCAN", "program": "dft", "energy_above_hull_meV_per_atom": 17, "magnetic_order": "none"}, "notes_on_the_results": {"notes": ["By Löwdin's projections, Sb's p orbital along the axis of Vzz holds 1.48 electrons, and the two across it 1.17 each on average. These counts move charge from anions to cations, so they compare only between sites with like neighbours, and to about 0.03 electron. In our tests such counts followed large changes of a gradient, but not always those of about 10%.", "At La and O, a coarser mesh of k-points may change the gradient by up to a quarter, or by 0.04 × 10²¹ V/m² where it is small.", "The remaining notes are on the crystal's structure and ground state.", "The crystal lies 17 meV per atom above another structure of this formula, one from our own calculations in space group Cmce."]}, "run_times": {"this_property": ["r²SCAN single point with electric field gradients, 2 runs (5 atoms): 10 s (1,728 k-points) and 29 s (3,200 k-points) on 4 vCPUs (AMD EPYC).", "r²SCAN single point (5 atoms, 800 k-points): 7 s on 4 vCPUs (AMD EPYC).", "Together these used 3.1 vCPU-minutes."]}}